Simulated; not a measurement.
{"formula": "MoMn4SiC", "space_group": "Cmc2_1", "property": "relaxed structure and formation energy", "method": {"name": "r²SCAN", "program": "dft", "known_error": "On magnetic metals in our tests, it missed measured formation enthalpies by 0.08 eV per atom and volumes by 2% on average. Its competing phases and elements may have used any of our builds. Put on one zero, their energies agreed within 0.13 meV per atom in nine of ten, but about one magnetic run in fifty ended in another state."}, "notes": ["A learned potential took the relaxation's first steps, and DFT finished it. No distortion of lower symmetry was looked for, except any that an order of spins or orbitals brings, so the crystal may be unstable against one.", "The hull is built from a list of measured and predicted phases of these elements, in the same method. Most of those were relaxed by a learned potential and then loosely by DFT, which in a few left the potential's cell as it was.", "In our tests the cohesive energies of 22 transition metals missed by 0.4 eV per atom on average, and a compound carries its elements' errors in proportion.", "A label such as Mn1 counts that element's sites, in the structure's order.", "Our list of phases has no other structure of this formula, so none was compared.", "r²SCAN can give a metal moments that are too large, or that the real one lacks, and can choose the wrong order.", "r²SCAN's large moments on Mn made several metals' volumes over 5% too large in our tests."], "caution": "Some of these results are doubtful; see the notes after them.", "structure": {"cell": {"a": 10.36, "b": 8.178, "c": 7.674}, "sites": [["Mo", "8b", 0.1502, 0.1627, 0], ["Mn", "4a", 0, 0.045, 0.3137], ["Mn", "4a", 0, 0.3718, 0.8098], ["Mn", "8b", 0.1225, 0.322, 0.3109], ["Mn", "8b", 0.1229, 0.4976, 0.5598], ["Mn", "8b", 0.1506, 0.1657, 0.6189], ["Si", "8b", 0.2495, 0.0803, 0.3092], ["C", "4a", 0, 0.3115, 0.5162], ["C", "4a", 0, 0.3166, 0.1027]], "relaxed_in": "r²SCAN", "before_relaxation": {"source": "a calculated one from the Materials Project", "space_group": "Cmc2_1", "cell": {"a": 10.188, "b": 8.078, "c": 7.637}, "sites": [["Mo", "8b", 0.1474, 0.1619, 0], ["Mn", "4a", 0, 0.0514, 0.3211], ["Mn", "4a", 0, 0.3793, 0.8089], ["Mn", "8b", 0.1225, 0.3245, 0.3155], ["Mn", "8b", 0.1251, 0.497, 0.5625], ["Mn", "8b", 0.1479, 0.1624, 0.6275], ["Si", "8b", 0.2476, 0.0828, 0.3111], ["C", "4a", 0, 0.3037, 0.5249], ["C", "4a", 0, 0.3194, 0.1076]]}}, "values": {"formation_energy_eV_per_atom": -0.202, "energy_above_hull_meV_per_atom": 11, "cohesive_energy_eV_per_atom": 4.61, "band_gap_eV": 0.0, "states_at_fermi_level_per_eV_per_atom": 0.26, "unenhanced_sommerfeld_coefficient_mJ_per_K2_per_mol_of_atoms": 0.61, "density_g_per_cm3": 7.27, "volume_Å3_per_atom": 11.61, "magnetic_order": "ferrimagnetic", "kind_of_order_is_decided_in_this_method": true, "net_moment_μB_per_formula_unit": 2.02, "dimensions_of_bonding": 3, "is_polar": true, "nearest_neighbours_Å": {"Mn–C": 2.01, "Mo–C": 2.15, "Mn–Si": 2.37, "Mn–Mn": 2.39}, "neighbours": {"Mo": "1 C at 2.15 Å, 10 Mn at 2.66 to 3.02 Å, 3 Si (2 at 2.67 and 1 at 2.76 Å) and 1 Mo at 3.11 Å", "Mn1": "6 Mn (2 at 2.60, 2 at 2.76 and 2 at 2.98 Å), 2 Si at 2.60 Å, 2 C at 2.68 and 2.75 Å and 4 Mo (2 at 2.71 and 2 at 3.02 Å)", "Mn2": "2 C at 2.29 and 2.31 Å, 8 Mn at 2.52 to 2.81 Å, 2 Si at 2.62 Å and 2 Mo at 2.73 Å [2 more C at 3.00 to 3.04 Å]", "Mn3 and Mn4": "2 C at 2.01 to 2.04 Å (101 to 103° apart), 2 Si at 2.37 to 2.49 Å, 7 Mn at 2.39 to 2.81 Å and 2 Mo at 2.73 to 2.83 Å", "Mn5": "1 C at 2.12 Å, 3 Mo (1 at 2.66, 1 at 2.84 and 1 at 2.92 Å), 3 Si (1 at 2.68, 1 at 2.69 and 1 at 2.74 Å) and 7 Mn at 2.70 to 2.98 Å", "Si": "9 Mn at 2.37 to 2.74 Å and 3 Mo (2 at 2.67 and 1 at 2.76 Å) [icosahedron]", "C1": "8 Mn (7 at 2.01 to 2.31 and 1 at 2.68 Å)", "C2": "6 Mn (4 at 2.01 to 2.04, 1 at 2.29 and 1 at 2.75 Å) and 2 Mo at 2.15 Å"}, "lowest_mixture_of_other_formulas": [{"formula": "Mn3Si", "space_group": "I4/mmm", "share_of_atoms": 0.508, "formation_energy_eV_per_atom": -0.283, "structure_is_from": "our own calculations"}, {"formula": "Mn4C", "space_group": "Pm-3m", "share_of_atoms": 0.238, "formation_energy_eV_per_atom": -0.076, "structure_is_from": "our own calculations"}, {"formula": "MoC", "space_group": "P-6m2", "share_of_atoms": 0.191, "formation_energy_eV_per_atom": -0.159, "structure_is_from": "the Materials Project"}, {"formula": "Mo3Si", "space_group": "Pm-3n", "share_of_atoms": 0.064, "formation_energy_eV_per_atom": -0.329, "structure_is_from": "the Materials Project"}], "energy_above_that_mixture_meV_per_atom": 11}, "notes_on_the_results": {"notes": ["The states at the Fermi level are averaged over about 0.1 eV. Its bands overlap so little that this average may be what gives it most of them, so they and the Sommerfeld coefficient are only rough.", "The formation energy is relative to bcc Mo, antiferromagnetic δ-Mn (lower in r²SCAN than its usual form), diamond Si and graphite.", "It has no gap, as the valence and conduction bands overlap, by at least 0.12 eV."]}, "run_times": {"relaxation_and_ground_state": ["The learned potential PET-OMat, first guess at the structure, which DFT may not use (28 atoms): 7 s on 4 vCPUs (AMD EPYC).", "r²SCAN single point (28 atoms, 32 k-points, spin-polarised): 8.7 min on 4 vCPUs (Intel Xeon).", "r²SCAN single point, 3 runs (28 atoms, spin-polarised, light settings): from 59 s to 4.1 min (both of those: 128 k-points) on 16 vCPUs, summing to 6.4 min.", "r²SCAN relaxation, 7 runs (spin-polarised): from 69 s (28 atoms, 128 k-points, 8 steps) to 4.1 min (28 atoms, 128 k-points, 9 steps) on 16 vCPUs, summing to 15 min.", "r²SCAN single point, 92 runs (spin-polarised): from 22 s (28 atoms, 96 k-points, light settings) to 3.2 min (56 atoms, 64 k-points, light settings) on 16 vCPUs, summing to 2.0 h.", "r²SCAN single point (28 atoms, 32 k-points, spin-polarised): 86 s on 4 vCPUs (Intel Xeon).", "r²SCAN single point with band energies, 3 runs (28 atoms, 288 k-points, spin-polarised): from 2.0 min (bands at 18 k-points) to 5.2 min (bands at 139 k-points) on 16 vCPUs (Intel Xeon), summing to 9.7 min.", "Together these used 41 vCPU-hours."]}}